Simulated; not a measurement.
{"formula": "La3YCu2O8", "space_group": "P4mm", "property": "shifts of the vibrations at Γ with pressure", "method": {"name": "harmonic modes at Γ, from force constants by displacements in r²SCAN, in cells with 1% less and more volume, with the shape and atoms relaxed, in the same magnetic order", "program": "The DFT code, with our own scripts for the modes and their slopes", "known_error": "We haven't tested a magnet's slopes against measurement, but in 14 insulators without moments, half of 62 measured slopes, all under 10 cm⁻¹ per GPa, were met within 0.4."}, "notes": ["A Grüneisen parameter is −d ln ν/d ln V, and a slope is that times the frequency over the bulk modulus, both at zero pressure and 0 K.", "In our tests, two codes' Grüneisen parameters differed by up to 0.15 for lines above 170 cm⁻¹, and mostly by up to 0.4 for those from 90 to 150, and none under 90 was compared. For a line near 90 cm⁻¹ that pressure softens fast, they were −5.9 and −4.4.", "Polar modes are taken at their transverse frequencies.", "The magnetic order lowers the symmetry, and so splits some lines. Their means are given.", "The remaining notes are on the crystal's structure and ground state.", "r²SCAN can choose the wrong magnetic order, or give one to a crystal that really has none."], "caution": "Some of these results are doubtful; see the notes after them.", "structure": {"cell": {"a": 3.952, "c": 12.393}, "sites": [["La", "1a", 0, 0, 0], ["La", "1a", 0, 0, 0.3035], ["La", "1b", 0.5, 0.5, 0.5125], ["Y", "1b", 0.5, 0.5, 0.8048], ["Cu", "1a", 0, 0, 0.6671], ["Cu", "1b", 0.5, 0.5, 0.1518], ["O", "2c", 0.5, 0, 0.1515], ["O", "2c", 0.5, 0, 0.4078], ["O", "2c", 0.5, 0, 0.665], ["O", "2c", 0.5, 0, 0.8953]], "relaxed_in": "r²SCAN", "starting_structure": "a guess, made by putting other elements into another crystal's structure, and relaxing or resizing it with learned potentials"}, "values": {"highest_mode_slope_cm-1_per_GPa": 3.3, "highest_mode_gruneisen_parameter": 0.84, "least_gruneisen_parameter_of_modes_from_50_cm-1": 0.6, "modes": [{"frequency_cm-1": 54, "symmetry": "E", "allowed_in": "Raman and infrared", "gruneisen_parameter": 4.0, "slope_cm-1_per_GPa": 1.5, "kinetic_energy_and_motion": "La 68%, Y 18%"}, {"frequency_cm-1": 84, "symmetry": "E", "allowed_in": "Raman and infrared", "gruneisen_parameter": 1.9, "slope_cm-1_per_GPa": 1.1, "kinetic_energy_and_motion": "Cu 47%, O 23%, La 23%"}, {"frequency_cm-1": 122, "symmetry": "E", "allowed_in": "Raman and infrared", "gruneisen_parameter": 3.1, "slope_cm-1_per_GPa": 2.7, "kinetic_energy_and_motion": "Cu 45%, La 25%, O 24%"}, {"frequency_cm-1": 123, "symmetry": "A1", "allowed_in": "Raman and infrared", "gruneisen_parameter": 0.6, "slope_cm-1_per_GPa": 0.6, "kinetic_energy_and_motion": "Cu 89%"}, {"frequency_cm-1": 131, "symmetry": "E", "allowed_in": "Raman and infrared", "gruneisen_parameter": 1.6, "slope_cm-1_per_GPa": 1.5, "kinetic_energy_and_motion": "La 67%, Y 24%"}, {"frequency_cm-1": 133, "symmetry": "A1", "allowed_in": "Raman and infrared", "gruneisen_parameter": 1.9, "slope_cm-1_per_GPa": 1.7, "kinetic_energy_and_motion": "Cu 52%, La 41%"}, {"frequency_cm-1": 141, "symmetry": "A1", "allowed_in": "Raman and infrared", "gruneisen_parameter": 1.7, "slope_cm-1_per_GPa": 1.6, "kinetic_energy_and_motion": "La 49%, Y 21%, Cu 20%"}, {"frequency_cm-1": 148, "symmetry": "E", "allowed_in": "Raman and infrared", "gruneisen_parameter": 2.5, "slope_cm-1_per_GPa": 2.6, "kinetic_energy_and_motion": "La 47%, Y 25%, Cu 18%"}, {"frequency_cm-1": 159, "symmetry": "B1", "allowed_in": "Raman", "gruneisen_parameter": 4.6, "slope_cm-1_per_GPa": 5.1, "kinetic_energy_and_motion": "O 100%"}, {"frequency_cm-1": 213, "symmetry": "A1", "allowed_in": "Raman and infrared", "gruneisen_parameter": 0.73, "slope_cm-1_per_GPa": 1.1, "kinetic_energy_and_motion": "La 74%"}, {"frequency_cm-1": 249, "symmetry": "B1", "allowed_in": "Raman", "gruneisen_parameter": 2.72, "slope_cm-1_per_GPa": 4.7, "kinetic_energy_and_motion": "O 100%"}, {"frequency_cm-1": 249, "symmetry": "A1", "allowed_in": "Raman and infrared", "gruneisen_parameter": 1.15, "slope_cm-1_per_GPa": 2.0, "kinetic_energy_and_motion": "La 58%, Y 34%"}, {"frequency_cm-1": 263, "symmetry": "A1", "allowed_in": "Raman and infrared", "gruneisen_parameter": 1.88, "slope_cm-1_per_GPa": 3.5, "kinetic_energy_and_motion": "O 75%"}, {"frequency_cm-1": 282, "symmetry": "E", "allowed_in": "Raman and infrared", "gruneisen_parameter": 2.04, "slope_cm-1_per_GPa": 4.0, "kinetic_energy_and_motion": "O 79%, Cu 19%"}, {"frequency_cm-1": 300, "symmetry": "E", "allowed_in": "Raman and infrared", "gruneisen_parameter": 2.0, "slope_cm-1_per_GPa": 4.2, "kinetic_energy_and_motion": "O 80%, Cu 19%"}, {"frequency_cm-1": 303, "symmetry": "B1", "allowed_in": "Raman", "gruneisen_parameter": 1.66, "slope_cm-1_per_GPa": 3.5, "kinetic_energy_and_motion": "O 100%"}, {"frequency_cm-1": 319, "symmetry": "E", "allowed_in": "Raman and infrared", "gruneisen_parameter": 1.87, "slope_cm-1_per_GPa": 4.2, "kinetic_energy_and_motion": "O 88%"}, {"frequency_cm-1": 328, "symmetry": "E", "allowed_in": "Raman and infrared", "gruneisen_parameter": 1.89, "slope_cm-1_per_GPa": 4.3, "kinetic_energy_and_motion": "O 85%"}, {"frequency_cm-1": 365, "symmetry": "B1", "allowed_in": "Raman", "gruneisen_parameter": 1.64, "slope_cm-1_per_GPa": 4.2, "kinetic_energy_and_motion": "O 100%"}, {"frequency_cm-1": 412, "symmetry": "A1", "allowed_in": "Raman and infrared", "gruneisen_parameter": 1.37, "slope_cm-1_per_GPa": 4.0, "kinetic_energy_and_motion": "O 89%"}, {"frequency_cm-1": 471, "symmetry": "E", "allowed_in": "Raman and infrared", "gruneisen_parameter": 1.11, "slope_cm-1_per_GPa": 3.7, "kinetic_energy_and_motion": "O 99%"}, {"frequency_cm-1": 475, "symmetry": "E", "allowed_in": "Raman and infrared", "gruneisen_parameter": 2.05, "slope_cm-1_per_GPa": 6.8, "kinetic_energy_and_motion": "O 90%; stretches Cu–O"}, {"frequency_cm-1": 480, "symmetry": "E", "allowed_in": "Raman and infrared", "gruneisen_parameter": 1.32, "slope_cm-1_per_GPa": 4.5, "kinetic_energy_and_motion": "O 97%"}, {"frequency_cm-1": 487, "symmetry": "E", "allowed_in": "Raman and infrared", "gruneisen_parameter": 1.85, "slope_cm-1_per_GPa": 6.3, "kinetic_energy_and_motion": "O 92%; stretches Cu–O"}, {"frequency_cm-1": 503, "symmetry": "A1", "allowed_in": "Raman and infrared", "gruneisen_parameter": 0.97, "slope_cm-1_per_GPa": 3.4, "kinetic_energy_and_motion": "O 97%"}, {"frequency_cm-1": 565, "symmetry": "A1", "allowed_in": "Raman and infrared", "gruneisen_parameter": 0.84, "slope_cm-1_per_GPa": 3.3, "kinetic_energy_and_motion": "O 88%"}], "bulk_modulus_GPa": 142, "percent_change_of_axes_for_1_percent_of_volume": {"a": 0.28, "c": 0.44}}, "ground_state": {"method": "r²SCAN", "program": "dft", "energy_above_hull_meV_per_atom": 17, "magnetic_order": "antiferromagnetic"}, "notes_on_the_results": {"notes": ["Those differ slightly, which adds to the error of any difference between the runs, and can by itself fail a check.", "In frozen waves, with the same functional and other k-points, the mode nearest to the one at 565 cm⁻¹ lies at 534, so that frequency is doubtful.", "Its harmonic spectrum, by frozen waves, has a mode of 59i cm⁻¹ at M, so the crystal may distort at 0 K, and all of this is for the undistorted structure.", "The remaining notes are on the crystal's structure and ground state.", "Without a U, the gap in r²SCAN of a compound with moments on an open d shell can be several times too narrow."]}, "run_times": {"this_property": ["r²SCAN relaxation in a fixed cell, 6 runs (28 atoms, 100 k-points, spin-polarised): from 51 s (2 steps) to 1.7 min (5 steps) on 16 vCPUs (AMD EPYC), summing to 8.0 min.", "r²SCAN finite-difference Γ-point phonons with their ground state (28 atoms, 100 k-points, spin-polarised): 19 min on 16 vCPUs (AMD EPYC).", "r²SCAN finite-difference Γ-point phonons with their ground state, 3 runs (28 atoms, 384 k-points, spin-polarised): 5.1 to 5.7 h each on 16 vCPUs (Intel Xeon), summing to 16 h.", "Together these used 265 vCPU-hours."]}}